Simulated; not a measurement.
{"material": "amorphous Hf₀.₅Ti₀.₅O₁.₇₁N₀.₁₉ on Ga₂AsSb", "family": "amorphous insulators on silicon, germanium and other cubic channels", "design": {"channel": "Ga2AsSb", "host": "Ti", "guest": "Hf", "share": 0.5, "nitrogen": 0.1}, "what": "one periodic stack of amorphous Hf₀.₅Ti₀.₅O₁.₇₁N₀.₁₉ and Ga₂AsSb(001), with two interfaces", "formula": "Ga48Hf24Ti24As20N10O93Sb20", "method": "A stack is periodic, with two abrupt interfaces on Ga₂AsSb(001), and has no native oxide, interlayer, hydrogen or fixed charge. Both of the channel's faces end in Ga. The insulator has just enough extra anions to take the electrons of the faces' cut bonds. The channel is an unstrained, ordered cell of eight atoms, and not a random alloy. The insulator was melted and quenched between the faces by the learned potential PET-MAD, with every mass set to 25 u, under restraints that keep the channel whole, its back bonds free of anions, the anions apart and the film unpolarised. Then r²SCAN relaxed it for up to about eight steps at one k-point, with the channel's inner planes held, and lined up the two sides by the potentials at their atoms. The insulator's edges are medians over 6 cells of the glass alone, which PET-MAD quenched and r²SCAN relaxed. They are from PBE0 with 1/ε∞ of exact exchange, in one snapshot of PET-MAD's zero-point and 300 K vibrations. The channel's edges are HSE06's at r²SCAN's lattice, with the valence edge raised as spin–orbit coupling raises r²SCAN's. The code is our DFT code, but for the channel's lattice and spin–orbit shift and the glass's ε∞, which are VASP's.", "check_against_measurements": {"summary": "This method failed its check, against internal photoemission from one group on 12 channels and photoemission from seven groups on silicon. Between channels, a change in the insulator's conduction edge over the channel's valence edge was 0.68 eV off (root mean square), where 0.5 was allowed and predicting no change gives 0.70. A change of insulator was 0.69 eV off for electrons, against 0.64, and 0.87 for holes, against 0.92. Without silica, both were about twice as far off as predicting no change. Against internal photoemission, the conduction edges of insulators other than silica lay 0.5 eV too low on silicon, on average, and 0.5 eV too high on germanium. Barriers for holes were 0.7 eV too high on average, and Al₂O₃'s and HfO₂'s on silicon 0.9 to 2.3 eV too high. Nine of the alloy channels weren't compared, SiGe among them. The channel's gap, which the barrier for electrons subtracts, is unchecked, as are the density, the permittivity and the bonds.", "properties": {}}, "caveats": ["The potential feels no long-range field, and it sets where the ions near the interface end up, and so the interface's dipole. Melting eight pairs again in r²SCAN moved their mean barriers by up to 0.7 eV, and the standard errors leave that out.", "A stack has a gap if r²SCAN gives it over 0.3 eV at its one k-point. The others are averaged in, and the mean is unsound if they are the majority.", "By our own rule, a cell is partly crystallised if its cations' strongest Bragg peak is over half a perfect crystal's. Glassy ones have 0.15 to 0.4 of it, and some lie between.", "The hybrid's gaps of these glasses can miss those of real films by about 2 eV either way. Silica's is 9.9 eV against a measured 8.9 (Afanas'ev and Stesmans, 2000)."], "this_stack": {"electron_barrier_ev": 0.951, "hole_barrier_ev": 2.949, "r2scan_gap_at_one_k_point_ev": 0.899}, "mean_of_all_stacks": {"electron_barrier_ev": 1.324, "hole_barrier_ev": 2.575, "percent_with_a_gap": 100.0}, "partly_crystallised": false, "strongest_bragg_peak_of_the_cations": 0.23, "mean_atom_of_the_channel_faces": {"bonds_to_insulator_anions": 2.125, "bonds_to_insulator_cations": 0.25, "bonds_along_the_face": 0.0, "share_with_under_four_bonds": 0.062}, "largest_force_left_ev_angstrom": 0.08, "quench_ps": 13.8, "structure_from_learned_potential": {"lattice_angstrom": [[11.814, 0.0, 0.0], [0.0, 11.814, 0.0], [0.0, 0.0, 31.523]], "sites_fractional": [["Ga", 0.033, 0.0034, 0.4569], ["Ga", 0.3068, 0.3005, 0.4857], ["Ga", 0.0537, 0.5411, 0.469], ["Ga", 0.2518, 0.7458, 0.4562], ["Ga", 0.4562, 0.9608, 0.4659], ["Ga", 0.787, 0.2327, 0.4729], ["Ga", 0.5251, 0.4648, 0.4692], ["Ga", 0.7895, 0.8152, 0.4697], ["As", 0.1466, 0.3863, 0.4273], ["Sb", 0.3617, 0.1348, 0.4265], ["As", 0.1347, 0.8697, 0.4132], ["Sb", 0.4022, 0.6158, 0.4208], ["As", 0.6398, 0.3493, 0.4239], ["Sb", 0.8892, 0.1236, 0.4141], ["As", 0.6247, 0.882, 0.4234], ["Sb", 0.8758, 0.6333, 0.4297], ["Ga", 0.0225, 0.2667, 0.3766], ["Ga", 0.2454, 0.0079, 0.373], ["Ga", 0.004, 0.7455, 0.3742], ["Ga", 0.2495, 0.5056, 0.3759], ["Ga", 0.5072, 0.2437, 0.3766], ["Ga", 0.7382, 0.0027, 0.3741], ["Ga", 0.5167, 0.7537, 0.3745], ["Ga", 0.7421, 0.4989, 0.3786], ["As", 0.125, 0.125, 0.3279], ["Sb", 0.375, 0.375, 0.3279], ["As", 0.125, 0.625, 0.3279], ["Sb", 0.375, 0.875, 0.3279], ["As", 0.625, 0.125, 0.3279], ["Sb", 0.875, 0.375, 0.3279], ["As", 0.625, 0.625, 0.3279], ["Sb", 0.875, 0.875, 0.3279], ["Ga", 0.0087, 0.0, 0.2811], ["Ga", 0.2413, 0.25, 0.2811], ["Ga", 0.0087, 0.5, 0.2811], ["Ga", 0.2413, 0.75, 0.2811], ["Ga", 0.5087, 0.0, 0.2811], ["Ga", 0.7413, 0.25, 0.2811], ["Ga", 0.5087, 0.5, 0.2811], ["Ga", 0.7413, 0.75, 0.2811], ["As", 0.125, 0.375, 0.2342], ["Sb", 0.375, 0.125, 0.2342], ["As", 0.125, 0.875, 0.2342], ["Sb", 0.375, 0.625, 0.2342], ["As", 0.625, 0.375, 0.2342], ["Sb", 0.875, 0.125, 0.2342], ["As", 0.625, 0.875, 0.2342], ["Sb", 0.875, 0.625, 0.2342], ["Ga", 0.0087, 0.25, 0.1874], ["Ga", 0.2413, 0.0, 0.1874], ["Ga", 0.0087, 0.75, 0.1874], ["Ga", 0.2413, 0.5, 0.1874], ["Ga", 0.5087, 0.25, 0.1874], ["Ga", 0.7413, 0.0, 0.1874], ["Ga", 0.5087, 0.75, 0.1874], ["Ga", 0.7413, 0.5, 0.1874], ["As", 0.125, 0.125, 0.1405], ["Sb", 0.375, 0.375, 0.1405], ["As", 0.125, 0.625, 0.1405], ["Sb", 0.375, 0.875, 0.1405], ["As", 0.625, 0.125, 0.1405], ["Sb", 0.875, 0.375, 0.1405], ["As", 0.625, 0.625, 0.1405], ["Sb", 0.875, 0.875, 0.1405], ["Ga", 0.0077, 0.9998, 0.0907], ["Ga", 0.2476, 0.2436, 0.0901], ["Ga", 0.0195, 0.4951, 0.0914], ["Ga", 0.2271, 0.76, 0.0909], ["Ga", 0.5011, 0.0095, 0.0939], ["Ga", 0.7445, 0.2415, 0.0952], ["Ga", 0.5051, 0.5045, 0.0965], ["Ga", 0.7469, 0.7439, 0.0946], ["As", 0.1312, 0.3686, 0.0412], ["Sb", 0.3683, 0.1127, 0.0392], ["As", 0.1043, 0.8734, 0.037], ["Sb", 0.3653, 0.6264, 0.0505], ["As", 0.6177, 0.3667, 0.0558], ["Sb", 0.8741, 0.1254, 0.0434], ["As", 0.6179, 0.8703, 0.0563], ["Sb", 0.8909, 0.6294, 0.0459], ["Ga", 0.034, 0.2196, 0.9936], ["Ga", 0.2039, 0.9893, 0.981], ["Ga", 0.9263, 0.7832, 0.9835], ["Ga", 0.2725, 0.4852, 0.9982], ["Ga", 0.4844, 0.2855, 0.0044], ["Ga", 0.7358, 0.9786, 0.0076], ["Ga", 0.5239, 0.7292, 0.01], ["Ga", 0.7443, 0.4867, 0.0179], ["O", 0.4713, 0.9805, 0.5255], ["O", 0.554, 0.2548, 0.9502], ["O", 0.8112, 0.0075, 0.5901], ["Hf", 0.2978, 0.3592, 0.5884], ["Ti", 0.8672, 0.6598, 0.7795], ["O", 0.5, 0.9275, 0.8996], ["Ti", 0.147, 0.3785, 0.7099], ["O", 0.7426, 0.3135, 0.555], ["O", 0.8418, 0.7286, 0.8373], ["O", 0.9472, 0.4282, 0.6107], ["Hf", 0.0849, 0.0204, 0.8248], ["Ti", 0.5124, 0.1799, 0.6414], ["Ti", 0.3879, 0.1899, 0.7244], ["O", 0.8133, 0.4607, 0.6787], ["O", 0.1156, 0.7629, 0.6914], ["O", 0.3942, 0.3981, 0.9762], ["Hf", 0.1593, 0.4796, 0.8992], ["O", 0.0664, 0.4157, 0.7625], ["N", 0.7911, 0.8585, 0.974], ["N", 0.7577, 0.4645, 0.959], ["O", 0.2722, 0.2868, 0.7184], ["O", 0.0715, 0.9717, 0.7589], ["O", 0.37, 0.2237, 0.9093], ["O", 0.6614, 0.5061, 0.6266], ["Ti", 0.2199, 0.1786, 0.9172], ["O", 0.0209, 0.5209, 0.5283], ["O", 0.6473, 0.5335, 0.8059], ["O", 0.4067, 0.0937, 0.6744], ["O", 0.7469, 0.862, 0.5234], ["O", 0.9171, 0.9194, 0.4826], ["O", 0.6146, 0.0113, 0.9653], ["O", 0.7661, 0.499, 0.8735], ["O", 0.9029, 0.8243, 0.6961], ["O", 0.8327, 0.4946, 0.7588], ["N", 0.5463, 0.531, 0.9105], ["O", 0.4423, 0.2273, 0.5138], ["Ti", 0.4334, 0.5412, 0.5427], ["N", 0.3823, 0.2104, 0.6067], ["Hf", 0.1399, 0.6252, 0.5576], ["O", 0.331, 0.4788, 0.8897], ["O", 0.2381, 0.5762, 0.9495], ["N", 0.0077, 0.3185, 0.6876], ["O", 0.178, 0.3628, 0.6326], ["N", 0.2347, 0.6261, 0.7881], ["O", 0.2186, 0.7789, 0.5652], ["O", 0.6261, 0.2963, 0.6206], ["O", 0.6288, 0.6046, 0.007], ["Hf", 0.6221, 0.6296, 0.8579], ["Ti", 0.7934, 0.1356, 0.7908], ["O", 0.8697, 0.1942, 0.6283], ["Hf", 0.2187, 0.803, 0.6337], ["O", 0.7666, 0.1199, 0.5198], ["O", 0.2947, 0.0689, 0.7471], ["O", 0.8656, 0.8589, 0.7758], ["O", 0.6906, 0.0203, 0.8101], ["Ti", 0.642, 0.4331, 0.5719], ["Hf", 0.8967, 0.6215, 0.8841], ["O", 0.5646, 0.1075, 0.5856], ["Hf", 0.3181, 0.9325, 0.8844], ["O", 0.1548, 0.6585, 0.4909], ["O", 0.9285, 0.0366, 0.68], ["O", 0.3398, 0.8533, 0.4849], ["Ti", 0.6026, 0.6109, 0.7546], ["Hf", 0.7252, 0.1636, 0.5868], ["O", 0.0109, 0.2667, 0.5617], ["O", 0.7281, 0.6903, 0.9097], ["Hf", 0.4992, 0.0993, 0.9283], ["Hf", 0.3543, 0.7453, 0.8078], ["O", 0.9233, 0.5434, 0.8236], ["N", 0.1465, 0.1322, 0.9671], ["O", 0.7183, 0.9378, 0.8847], ["Ti", 0.1173, 0.144, 0.5442], ["O", 0.0993, 0.6672, 0.6177], ["Hf", 0.973, 0.0341, 0.6167], ["Ti", 0.9227, 0.9392, 0.7312], ["O", 0.2651, 0.5228, 0.5654], ["O", 0.6264, 0.7971, 0.8357], ["O", 0.213, 0.9568, 0.672], ["O", 0.8777, 0.3519, 0.4854], ["O", 0.086, 0.6368, 0.864], ["Hf", 0.792, 0.4182, 0.815], ["O", 0.5104, 0.3426, 0.8519], ["O", 0.7879, 0.5154, 0.5657], ["Ti", 0.5467, 0.2231, 0.823], ["Hf", 0.9064, 0.3959, 0.5439], ["O", 0.8898, 0.2858, 0.7772], ["O", 0.9836, 0.4931, 0.9163], ["O", 0.0348, 0.8755, 0.6233], ["Ti", 0.0286, 0.3193, 0.813], ["Ti", 0.6544, 0.584, 0.9487], ["O", 0.3435, 0.9136, 0.6089], ["O", 0.0118, 0.6605, 0.7634], ["Hf", 0.2338, 0.6717, 0.7194], ["O", 0.4688, 0.2021, 0.7744], ["O", 0.6966, 0.2615, 0.8095], ["Ti", 0.0366, 0.2943, 0.6267], ["N", 0.1134, 0.1394, 0.6175], ["Hf", 0.4554, 0.376, 0.9114], ["O", 0.9733, 0.7376, 0.927], ["Hf", 0.2755, 0.0718, 0.6257], ["Ti", 0.4304, 0.1224, 0.5513], ["Ti", 0.8897, 0.3766, 0.7221], ["O", 0.293, 0.7574, 0.8842], ["O", 0.2697, 0.0677, 0.5581], ["O", 0.1871, 0.5195, 0.7005], ["O", 0.286, 0.8261, 0.7516], ["O", 0.7607, 0.2787, 0.7083], ["Ti", 0.839, 0.9816, 0.5315], ["O", 0.5107, 0.276, 0.69], ["O", 0.2254, 0.2866, 0.5374], ["Hf", 0.6527, 0.856, 0.9347], ["O", 0.6756, 0.1045, 0.6562], ["Hf", 0.6459, 0.3927, 0.6765], ["O", 0.9989, 0.0306, 0.5519], ["O", 0.8089, 0.0691, 0.7395], ["O", 0.1245, 0.4298, 0.8383], ["O", 0.8702, 0.67, 0.6325], ["Hf", 0.3703, 0.8464, 0.5488], ["N", 0.5804, 0.5062, 0.5239], ["O", 0.4557, 0.6596, 0.8529], ["O", 0.5781, 0.5049, 0.7153], ["O", 0.1564, 0.3192, 0.9143], ["O", 0.1137, 0.1083, 0.4891], ["O", 0.4374, 0.6964, 0.5505], ["O", 0.3761, 0.4433, 0.4951], ["O", 0.3202, 0.7105, 0.6676], ["O", 0.2033, 0.0711, 0.8718], ["Hf", 0.1042, 0.7979, 0.8882], ["O", 0.7324, 0.6896, 0.7495], ["O", 0.4573, 0.4405, 0.587], ["N", 0.5181, 0.7349, 0.9498], ["O", 0.0978, 0.19, 0.8118], ["Hf", 0.3949, 0.6388, 0.9145], ["O", 0.9873, 0.9093, 0.8624], ["O", 0.5397, 0.1108, 0.8646], ["Hf", 0.824, 0.9046, 0.8361], ["Ti", 0.2162, 0.9518, 0.7305], ["O", 0.9062, 0.0642, 0.8197], ["O", 0.1818, 0.8925, 0.9308], ["Ti", 0.9856, 0.7539, 0.654], ["O", 0.1897, 0.8817, 0.8363], ["O", 0.3434, 0.0294, 0.939], ["Ti", 0.8027, 0.1414, 0.6815], ["Ti", 0.5706, 0.9392, 0.8444], ["O", 0.9299, 0.2655, 0.9546], ["O", 0.4745, 0.6889, 0.7681], ["Ti", 0.8267, 0.5286, 0.624], ["Hf", 0.8645, 0.3761, 0.9194], ["O", 0.9053, 0.3279, 0.8552], ["Ti", 0.0993, 0.5663, 0.8021], ["O", 0.4185, 0.9094, 0.8274]]}, "structure_after_r2scan": {"lattice_angstrom": [[11.814, 0.0, 0.0], [0.0, 11.814, 0.0], [0.0, 0.0, 31.523]], "sites_fractional": [["Ga", 0.0285, 0.9979, 0.4565], ["Ga", 0.3023, 0.2972, 0.4837], ["Ga", 0.0512, 0.5391, 0.4695], ["Ga", 0.2503, 0.7434, 0.4565], ["Ga", 0.4554, 0.9573, 0.4661], ["Ga", 0.7854, 0.231, 0.4734], ["Ga", 0.5231, 0.463, 0.4671], ["Ga", 0.7864, 0.814, 0.4688], ["As", 0.1459, 0.3866, 0.428], ["Sb", 0.3636, 0.1315, 0.4267], ["As", 0.1337, 0.867, 0.4132], ["Sb", 0.4019, 0.6156, 0.4211], ["As", 0.6408, 0.3459, 0.4239], ["Sb", 0.889, 0.1229, 0.4145], ["As", 0.6237, 0.8812, 0.423], ["Sb", 0.8757, 0.6324, 0.4303], ["Ga", 0.0223, 0.2662, 0.3766], ["Ga", 0.2445, 0.0069, 0.3731], ["Ga", 0.0023, 0.7434, 0.3741], ["Ga", 0.2486, 0.5047, 0.3758], ["Ga", 0.5071, 0.2421, 0.3762], ["Ga", 0.7382, 0.0029, 0.3739], ["Ga", 0.5163, 0.7528, 0.3741], ["Ga", 0.7427, 0.4985, 0.3788], ["As", 0.125, 0.125, 0.3279], ["Sb", 0.375, 0.375, 0.3279], ["As", 0.125, 0.625, 0.3279], ["Sb", 0.375, 0.875, 0.3279], ["As", 0.625, 0.125, 0.3279], ["Sb", 0.875, 0.375, 0.3279], ["As", 0.625, 0.625, 0.3279], ["Sb", 0.875, 0.875, 0.3279], ["Ga", 0.0087, 0.0, 0.2811], ["Ga", 0.2413, 0.25, 0.2811], ["Ga", 0.0087, 0.5, 0.2811], ["Ga", 0.2413, 0.75, 0.2811], ["Ga", 0.5087, 0.0, 0.2811], ["Ga", 0.7413, 0.25, 0.2811], ["Ga", 0.5087, 0.5, 0.2811], ["Ga", 0.7413, 0.75, 0.2811], ["As", 0.125, 0.375, 0.2342], ["Sb", 0.375, 0.125, 0.2342], ["As", 0.125, 0.875, 0.2342], ["Sb", 0.375, 0.625, 0.2342], ["As", 0.625, 0.375, 0.2342], ["Sb", 0.875, 0.125, 0.2342], ["As", 0.625, 0.875, 0.2342], ["Sb", 0.875, 0.625, 0.2342], ["Ga", 0.0087, 0.25, 0.1874], ["Ga", 0.2413, 0.0, 0.1874], ["Ga", 0.0087, 0.75, 0.1874], ["Ga", 0.2413, 0.5, 0.1874], ["Ga", 0.5087, 0.25, 0.1874], ["Ga", 0.7413, 0.0, 0.1874], ["Ga", 0.5087, 0.75, 0.1874], ["Ga", 0.7413, 0.5, 0.1874], ["As", 0.125, 0.125, 0.1405], ["Sb", 0.375, 0.375, 0.1405], ["As", 0.125, 0.625, 0.1405], ["Sb", 0.375, 0.875, 0.1405], ["As", 0.625, 0.125, 0.1405], ["Sb", 0.875, 0.375, 0.1405], ["As", 0.625, 0.625, 0.1405], ["Sb", 0.875, 0.875, 0.1405], ["Ga", 0.0075, 0.9992, 0.0907], ["Ga", 0.2456, 0.2443, 0.0901], ["Ga", 0.0196, 0.4954, 0.0915], ["Ga", 0.2251, 0.7607, 0.0913], ["Ga", 0.4996, 0.0102, 0.0941], ["Ga", 0.7441, 0.242, 0.0952], ["Ga", 0.5037, 0.5051, 0.0964], ["Ga", 0.7446, 0.7455, 0.0948], ["As", 0.1265, 0.3665, 0.0407], ["Sb", 0.3671, 0.1128, 0.0385], ["As", 0.1007, 0.87, 0.0369], ["Sb", 0.3598, 0.624, 0.0506], ["As", 0.6144, 0.3653, 0.0555], ["Sb", 0.8689, 0.1208, 0.0435], ["As", 0.6125, 0.8683, 0.0557], ["Sb", 0.8874, 0.6289, 0.0459], ["Ga", 0.0259, 0.2162, 0.9949], ["Ga", 0.2017, 0.9872, 0.9816], ["Ga", 0.9147, 0.7772, 0.9828], ["Ga", 0.2658, 0.4837, 0.998], ["Ga", 0.4813, 0.2868, 0.0033], ["Ga", 0.7306, 0.9755, 0.0073], ["Ga", 0.5153, 0.7269, 0.0098], ["Ga", 0.7389, 0.4885, 0.0184], ["O", 0.4698, 0.9774, 0.5256], ["O", 0.547, 0.2527, 0.9486], ["O", 0.8071, 0.0005, 0.5905], ["Hf", 0.2987, 0.3532, 0.5855], ["Ti", 0.844, 0.6499, 0.7793], ["O", 0.4877, 0.924, 0.8999], ["Ti", 0.1436, 0.3779, 0.7147], ["O", 0.7413, 0.3094, 0.5559], ["O", 0.8209, 0.7189, 0.8368], ["O", 0.9402, 0.4197, 0.6116], ["Hf", 0.0724, 0.0136, 0.8254], ["Ti", 0.5091, 0.1757, 0.6419], ["Ti", 0.3816, 0.1837, 0.7248], ["O", 0.8104, 0.4564, 0.6794], ["O", 0.1351, 0.7452, 0.6925], ["O", 0.3877, 0.3975, 0.9755], ["Hf", 0.1466, 0.4761, 0.8984], ["O", 0.0515, 0.4148, 0.7627], ["N", 0.7834, 0.8571, 0.9723], ["N", 0.7493, 0.4639, 0.9588], ["O", 0.265, 0.2805, 0.7202], ["O", 0.0621, 0.9646, 0.7599], ["O", 0.3565, 0.2178, 0.9122], ["O", 0.6602, 0.5022, 0.6271], ["Ti", 0.2045, 0.1767, 0.9172], ["O", 0.0215, 0.5159, 0.5291], ["O", 0.6306, 0.5287, 0.8053], ["O", 0.4013, 0.0903, 0.675], ["O", 0.7409, 0.8597, 0.5225], ["O", 0.9136, 0.9151, 0.4831], ["O", 0.6063, 0.009, 0.9651], ["O", 0.7503, 0.4931, 0.8733], ["O", 0.9206, 0.8102, 0.7001], ["O", 0.8148, 0.4874, 0.7589], ["N", 0.5337, 0.5269, 0.9098], ["O", 0.4385, 0.224, 0.5152], ["Ti", 0.4357, 0.535, 0.5416], ["N", 0.3788, 0.2042, 0.6067], ["Hf", 0.143, 0.6201, 0.5573], ["O", 0.3183, 0.4724, 0.8889], ["O", 0.2282, 0.573, 0.9486], ["N", 0.0083, 0.3211, 0.6882], ["O", 0.1749, 0.3585, 0.6273], ["N", 0.2148, 0.6277, 0.7902], ["O", 0.2244, 0.7711, 0.5656], ["O", 0.625, 0.291, 0.6216], ["O", 0.6218, 0.6038, 0.0065], ["Hf", 0.6114, 0.6261, 0.8575], ["Ti", 0.7827, 0.1299, 0.7919], ["O", 0.8667, 0.1848, 0.6298], ["Hf", 0.2282, 0.7937, 0.6346], ["O", 0.766, 0.1167, 0.5207], ["O", 0.285, 0.0629, 0.7463], ["O", 0.8428, 0.8551, 0.7749], ["O", 0.6777, 0.0183, 0.8103], ["Ti", 0.6415, 0.4293, 0.5717], ["Hf", 0.8831, 0.6149, 0.8842], ["O", 0.5624, 0.1056, 0.5857], ["Hf", 0.3046, 0.9284, 0.8858], ["O", 0.1532, 0.6562, 0.4911], ["O", 0.9136, 0.0201, 0.6802], ["O", 0.3389, 0.8499, 0.4855], ["Ti", 0.5794, 0.6028, 0.7541], ["Hf", 0.7237, 0.1585, 0.5876], ["O", 0.0092, 0.2604, 0.5626], ["O", 0.7147, 0.6858, 0.9097], ["Hf", 0.4877, 0.0954, 0.9302], ["Hf", 0.3349, 0.7427, 0.8113], ["O", 0.9067, 0.5346, 0.8239], ["N", 0.1367, 0.1281, 0.9671], ["O", 0.7031, 0.9293, 0.8839], ["Ti", 0.1142, 0.1359, 0.5443], ["O", 0.1085, 0.6587, 0.6182], ["Hf", 0.9689, 0.0221, 0.6179], ["Ti", 0.916, 0.9304, 0.7327], ["O", 0.2685, 0.5177, 0.5633], ["O", 0.6109, 0.7936, 0.8331], ["O", 0.2157, 0.9473, 0.6726], ["O", 0.8777, 0.3483, 0.4864], ["O", 0.0694, 0.6318, 0.8635], ["Hf", 0.7754, 0.4126, 0.8152], ["O", 0.496, 0.3371, 0.851], ["O", 0.7876, 0.513, 0.5659], ["Ti", 0.5365, 0.2162, 0.8239], ["Hf", 0.9059, 0.3922, 0.5448], ["O", 0.8797, 0.2819, 0.7777], ["O", 0.9711, 0.4866, 0.9154], ["O", 0.039, 0.8665, 0.6264], ["Ti", 0.0128, 0.3145, 0.815], ["Ti", 0.643, 0.5785, 0.9485], ["O", 0.3442, 0.9115, 0.608], ["O", 0.9873, 0.6552, 0.764], ["Hf", 0.2668, 0.6623, 0.7204], ["O", 0.462, 0.1919, 0.7745], ["O", 0.6859, 0.2558, 0.8108], ["Ti", 0.0376, 0.2867, 0.6265], ["N", 0.1071, 0.1308, 0.6207], ["Hf", 0.4432, 0.3714, 0.9108], ["O", 0.9608, 0.7304, 0.9265], ["Hf", 0.2715, 0.0664, 0.6264], ["Ti", 0.4276, 0.1181, 0.5519], ["Ti", 0.8865, 0.3729, 0.7226], ["O", 0.2809, 0.7507, 0.8829], ["O", 0.2625, 0.0653, 0.5588], ["O", 0.2018, 0.513, 0.704], ["O", 0.2827, 0.8236, 0.7533], ["O", 0.7574, 0.2737, 0.7076], ["Ti", 0.8347, 0.9764, 0.5321], ["O", 0.5059, 0.2715, 0.6901], ["O", 0.2222, 0.2818, 0.5357], ["Hf", 0.6407, 0.8523, 0.9353], ["O", 0.6694, 0.0973, 0.6567], ["Hf", 0.6437, 0.388, 0.6764], ["O", 0.9968, 0.0227, 0.5535], ["O", 0.8031, 0.0672, 0.7406], ["O", 0.1109, 0.4264, 0.8377], ["O", 0.8804, 0.6622, 0.6345], ["Hf", 0.3745, 0.8393, 0.5487], ["N", 0.5829, 0.4978, 0.5226], ["O", 0.4449, 0.6551, 0.852], ["O", 0.567, 0.497, 0.7149], ["O", 0.1411, 0.3156, 0.9133], ["O", 0.1085, 0.1022, 0.4895], ["O", 0.4431, 0.6907, 0.5489], ["O", 0.3775, 0.4375, 0.4943], ["O", 0.3387, 0.7054, 0.6658], ["O", 0.1901, 0.0654, 0.8725], ["Hf", 0.0918, 0.7913, 0.8883], ["O", 0.7074, 0.6831, 0.7492], ["O", 0.4602, 0.4346, 0.5858], ["N", 0.5054, 0.7314, 0.949], ["O", 0.082, 0.1849, 0.8135], ["Hf", 0.3836, 0.6337, 0.9148], ["O", 0.9745, 0.8975, 0.8608], ["O", 0.5276, 0.107, 0.8661], ["Hf", 0.8094, 0.8967, 0.8356], ["Ti", 0.2088, 0.9436, 0.7309], ["O", 0.8937, 0.0568, 0.8212], ["O", 0.17, 0.8857, 0.9308], ["Ti", 0.9997, 0.7399, 0.6569], ["O", 0.179, 0.876, 0.8363], ["O", 0.3331, 0.0199, 0.9407], ["Ti", 0.7959, 0.1337, 0.6822], ["Ti", 0.5567, 0.9353, 0.8448], ["O", 0.9233, 0.2642, 0.9552], ["O", 0.4359, 0.6687, 0.762], ["Ti", 0.8256, 0.5244, 0.6244], ["Hf", 0.8526, 0.3695, 0.92], ["O", 0.8903, 0.32, 0.856], ["Ti", 0.0811, 0.5641, 0.8012], ["O", 0.4045, 0.9056, 0.8287]]}, "definitions": "The barrier for holes is the channel's valence edge less the insulator's, and that for electrons is the insulator's conduction edge less the channel's. By our own rule, the glass's valence edge passes over one filled level for every 20 anions, which in oxides usually puts it 0.2 to 0.7 eV under the highest, and with nitrogen can put it further. Its conduction edge passes over up to as many empty levels that are spread over fewer than ten atoms.", "run_times": ["r²SCAN and HSE06 on the channel's crystal in our DFT code (8 atoms): 91 s on 16 vCPUs (AMD EPYC).", "melt, quench and vibrations of the glass with PET-MAD, 6 runs (99 atoms): 1,106 to 1,254 s each on 4 vCPUs (Intel Xeon).", "r²SCAN relaxation of the glass in our DFT code, 6 runs (99 atoms): 275 to 883 s each on 16 vCPUs (AMD EPYC, Intel Xeon).", "levels of the glass in our DFT code, once with HSE06 and twice with dielectric-dependent PBE0, 6 runs (99 atoms): 352 to 771 s each on 16 vCPUs (AMD EPYC).", "melt and quench of the insulator on the channel with PET-MAD, 10 runs (239 atoms): 547 to 1,084 s each on 16 vCPUs (AMD EPYC, Intel Xeon).", "r²SCAN relaxation of the stack in our DFT code, 10 runs (239 atoms): 339 to 561 s each on 16 vCPUs (AMD EPYC, Intel Xeon)."]}